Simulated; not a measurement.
{"formula": "CaFe2(PO4)2", "space_group": "C2/c", "property": "effective masses", "method": {"name": "r²SCAN+U without spin–orbit coupling or phonons, as the bare bands' conductivity masses, averaged over each edge's carriers at 300 K", "program": "The DFT code and BoltzTraP2 26.3.1"}, "notes": ["A carrier's mass is the harmonic mean over directions.", "The distance to the next band is the least at one k-point, among the states within 0.1 eV of the edge.", "A density-of-states mass is that of one band with both spins which would hold as many carriers.", "The moments are held in their order, which a real crystal may have lost at 300 K. Another order, even of nearly the same energy, can halve or double a heavy mass.", "Values are capped at 50 mₑ. A heavier mass is only rough, and the interpolation's noise can make it far too light.", "These masses can depend strongly on the U, and with the same U two codes differed by a quarter in one of our tests. Real carriers in such a crystal may hop as small polarons, which are left out.", "Coordinates of k are in the reciprocal axes of the conventional cell.", "The remaining notes are on the crystal's structure and ground state.", "In our tests on oxides, the gap in r²SCAN with a U missed measured ones by 0.5 eV on average, and was about as often too wide as too narrow.", "r²SCAN+U can choose the wrong magnetic order, or give one to a crystal that really has none."], "caution": "Some of these results are doubtful; see the notes after them.", "values": {"electron_mass_mₑ": 10, "electron_masses_by_direction_mₑ": {"along b": 6.4, "at 15° from the normal to the bc plane": 10, "at 15° from c": 24}, "electron_density_of_states_mass_mₑ": 3.2, "effective_density_of_conduction_states_at_300_K_per_cm3": 1.4e+20, "conduction_bottom_at": "Γ", "distance_to_the_next_conduction_band_of_its_spin_eV": 0.0, "distance_to_the_conduction_bottom_of_the_other_spin_eV": 0.12, "hole_mass_mₑ": "over 50", "hole_masses_by_direction_mₑ": {"at 2° from [101]": "over 50", "along b": "over 50", "along [10−1]": "over 50"}, "hole_density_of_states_mass_mₑ": 19, "effective_density_of_valence_states_at_300_K_per_cm3": 2e+21, "valence_top_at": "zone-boundary point k = (1, 0, 0)", "distance_to_the_next_valence_band_of_its_spin_eV": 0.0, "distance_to_the_valence_top_of_the_other_spin_eV": 0.04}, "structure": {"cell": {"a": 16.651, "b": 5.058, "c": 17.247, "beta": 118.05}, "sites": [["Ca", "8f", 0.1617, 0.1595, 0.1479], ["Fe", "4c", 0.25, 0.25, 0], ["Fe", "4e", 0, 0.0986, 0.25], ["Fe", "8f", 0.0914, 0.2048, 0.4588], ["P", "8f", 0.0164, 0.2945, 0.6102], ["P", "8f", 0.2162, 0.2239, 0.3685], ["O", "8f", 0.0292, 0.4034, 0.1246], ["O", "8f", 0.0573, 0.1414, 0.6973], ["O", "8f", 0.0855, 0.2288, 0.9479], ["O", "8f", 0.0714, 0.2012, 0.5638], ["O", "8f", 0.1169, 0.2419, 0.3535], ["O", "8f", 0.2247, 0.3131, 0.2887], ["O", "8f", 0.2251, 0.0864, 0.5546], ["O", "8f", 0.2485, 0.4399, 0.1043]], "relaxed_in": "r²SCAN+U (U = 2.5 eV on Fe)", "starting_structure": "a calculated one from the Materials Project"}, "ground_state": {"method": "r²SCAN+U", "program": "dft", "energy_above_hull_meV_per_atom": 6, "magnetic_order": "ferrimagnetic", "kind_of_order_is_decided_in_this_method": false}, "notes_on_the_results": {"notes": ["Holes, whose edge lies at the zone-boundary point k = (1, 0, 0): 69 mₑ at 2° from [101], 77 along b and 440 along [10−1], with a harmonic mean of 100. Their density-of-states mass, that of one band with both spins which would hold as many carriers as all their valleys do, is 18.8 mₑ. At the edge's own wavevector, the next band of its spin lies 0.02 eV lower. Among the states within 0.1 eV of the edge, that vertical distance falls to zero. The other spin's edge lies about 0.04 eV lower.", "HSE06 puts the valence top at Γ, so the holes' masses may differ from these.", "The interpolation failed our checks on a uniform k-mesh of 120 points, so these masses are from one of 240, with any finer points near the band edges.", "The remaining notes are on the crystal's structure and ground state.", "The lowest calculated mixture of competing phases rests on the fitted energy of Fe, with which that metal's compounds are usually off by 0.1 eV for each of its atoms, and seldom by over 0.3. Alloys and other metal-rich compounds of Fe are left out in r²SCAN+U, and one of them might lower the mixture.", "The magnetic order is undecided, since the lowest states are too close to rank with confidence."], "on_the_method": {"known_error": "We have no test on magnets or on bands as narrow as its electrons' and holes', whose masses depend strongly on the functional and the U, and whose real carriers often hop as small polarons."}}, "run_times": {"this_property": ["r²SCAN+U single point with band energies, 15 runs (52 atoms, 100 k-points, spin-polarised): from 61 s (bands at 5 k-points) to 4.9 min (bands at 160 k-points) on 16 vCPUs (AMD EPYC), summing to 48 min.", "BoltzTraP2, band interpolation and Boltzmann transport, 2 runs (52 atoms, 20 bands): 8 s (55 irreducible k-points) and 9 s (346 irreducible k-points) on 4 vCPUs (AMD EPYC).", "Together these used 13 vCPU-hours."]}}